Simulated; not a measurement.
{"formula": "Ba3BN3", "space_group": "P4/mmm", "property": "infrared spectrum", "method": {"name": "r²SCAN, from the harmonic vibrations at Γ and the Born charges", "program": "dft", "known_error": "In our tests of r²SCAN on 200 measured infrared and Raman lines of 41 crystals, half of the frequencies were within 1.6% and nine in ten within 7%, soft ones worst, but no intensity was compared with a measurement."}, "notes": ["By symmetry, the optical modes are 2A1g + 2Eg, seen in Raman spectra alone; and 4A2u + 4Eu, seen in infrared spectra alone.", "Only a few kinds of bond are examined in naming a mode's motion, so it may also stretch others.", "The lines are at their harmonic, transverse frequencies, and a negative one is imaginary. Stability away from Γ wasn't calculated. Intensities are areas, averaged over directions and for a mole of the formula as it's written. A relative one has the largest as 100, and is null where symmetry forbids the line. Brackets give the direction of the field that is absorbed. Only the main shares of the kinetic energy are given."], "caution": "Some of these results are doubtful; see the notes after them.", "structure": {"cell": {"a": 4.127, "c": 8.67}, "sites": [["Ba", "1a", 0, 0, 0], ["Ba", "2h", 0.5, 0.5, 0.29], ["B", "1b", 0, 0, 0.5], ["N", "1c", 0.5, 0.5, 0], ["N", "2g", 0, 0, 0.3439]], "relaxed_in": "r²SCAN", "starting_structure": "a calculated one from the Open Quantum Materials Database"}, "values": {"infrared_active_lines": 8, "strongest_line_cm-1": null, "as_calculated_for_the_unstable_structure": {"strongest_line_cm-1": 1665, "its_intensity_km_per_mol": 2671, "total_intensity_km_per_mol": 8561, "highest_polar_longitudinal_frequency_cm-1": 1704, "lines": [{"frequency_cm-1": -122, "symmetry": "Eu (⊥ c)", "relative_intensity": 73, "raman_active": false, "kinetic_energy": "N 95%"}, {"frequency_cm-1": 43, "symmetry": "Eg", "relative_intensity": null, "raman_active": true, "kinetic_energy": "Ba 90%"}, {"frequency_cm-1": 77, "symmetry": "Eu (⊥ c)", "relative_intensity": 0, "raman_active": false, "kinetic_energy": "Ba 92%"}, {"frequency_cm-1": 102, "symmetry": "A2u (∥ c)", "relative_intensity": 5, "raman_active": false, "kinetic_energy": "Ba 85%"}, {"frequency_cm-1": 139, "symmetry": "A2u (∥ c)", "relative_intensity": 17, "raman_active": false, "kinetic_energy": "N 55%, Ba 24%, B 21%", "motion": "shifts BN₂ groups"}, {"frequency_cm-1": 146, "symmetry": "Eg", "relative_intensity": null, "raman_active": true, "kinetic_energy": "N 90%", "motion": "turns BN₂ groups"}, {"frequency_cm-1": 155, "symmetry": "Eu (⊥ c)", "relative_intensity": 38, "raman_active": false, "kinetic_energy": "N 65%, B 20%", "motion": "shifts BN₂ groups"}, {"frequency_cm-1": 158, "symmetry": "A1g", "relative_intensity": null, "raman_active": true, "kinetic_energy": "Ba 100%"}, {"frequency_cm-1": 381, "symmetry": "A2u (∥ c)", "relative_intensity": 83, "raman_active": false, "kinetic_energy": "N 97%"}, {"frequency_cm-1": 600, "symmetry": "Eu (⊥ c)", "relative_intensity": 4, "raman_active": false, "kinetic_energy": "B 76%, N 24%", "motion": "bends BN₂ groups"}, {"frequency_cm-1": 1015, "symmetry": "A1g", "relative_intensity": null, "raman_active": true, "kinetic_energy": "N 100%", "motion": "stretches B–N symmetrically"}, {"frequency_cm-1": 1665, "symmetry": "A2u (∥ c)", "relative_intensity": 100, "raman_active": false, "kinetic_energy": "B 72%, N 28%", "motion": "stretches B–N antisymmetrically"}]}}, "ground_state": {"method": "r²SCAN", "program": "dft", "energy_above_hull_meV_per_atom": 8, "magnetic_order": "none"}, "notes_on_the_results": {"notes": ["The second strongest line, at 381 cm⁻¹, is 83% as strong as the strongest, so a small error could make them change places. No line or strength counts as a value, since the structure is unstable.", "The Born charges, as means over directions and each element's atoms, are 2.74 for Ba, 0.95 for B and −3.06 for N. A line's dipole needn't follow from the mean Born charges, since their principal values run from −0.47 to 3.78 for B and from −5.43 to −1.87 for N.", "An imaginary frequency means that in r²SCAN the crystal would distort along that vibration. Moving the atoms along the vibration at 122i cm⁻¹ would lower the space group to Amm2 or Pmm2, or further, depending on how its components are combined.", "The remaining notes are on the crystal's structure and ground state.", "At its size, the gap in r²SCAN is typically 20 to 40% too narrow, by our tests, and can be under half the real one."]}, "run_times": {"this_property": ["r²SCAN DFPT Γ-point phonons, permittivity and Born charges with their ground state (7 atoms, 144 k-points, 864-point k-mesh for the density and further k-points of its own for the field's response): 27 s on 16 vCPUs (AMD EPYC)."]}}